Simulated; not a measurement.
{"formula": "ScTiRuRh", "space_group": "P4mm", "property": "electric field gradients and quadrupole couplings", "method": {"name": "r²SCAN", "program": "dft", "known_error": "In our tests on 74 crystals, 83 quadrupole couplings of various elements lay typically 10% from the measured ones, and within 25% four times in five, though small ones can be far off."}, "notes": ["The gradients are for atoms at rest. Vzz is the tensor's principal value of largest size. A coupling is the size of eQVzz/h, for the isotope's tabulated quadrupole moment Q (Stone, IAEA, INDC(NDS)-0833, 2021)."], "caution": "Some of these results are doubtful; see the notes after them.", "values": {"sites": {"Sc": {"Vzz_1e21_V_per_m2": -0.19, "asymmetry": 0.0, "Vzz_axis": "along c (towards a neighbouring Ti)", "isotope": "45Sc", "quadrupole_coupling_size_MHz": 1.01, "highest_NQR_line_MHz": 0.217}, "Ti": {"Vzz_1e21_V_per_m2": 0.21, "asymmetry": 0.0, "isotope": "49Ti", "quadrupole_coupling_size_MHz": 1.23, "highest_NQR_line_MHz": 0.263}, "Ru": {"Vzz_1e21_V_per_m2": 3.07, "asymmetry": 0.0, "isotope": "101Ru", "quadrupole_coupling_size_MHz": 34.1, "highest_NQR_line_MHz": 10.2}, "Rh": {"Vzz_1e21_V_per_m2": -3.19, "asymmetry": 0.0}}}, "structure": {"cell": {"a": 3.13, "c": 6.319}, "sites": [["Sc", "1a", 0, 0, 0], ["Ti", "1a", 0, 0, 0.4909], ["Ru", "1b", 0.5, 0.5, 0.2658], ["Rh", "1b", 0.5, 0.5, 0.7353]], "relaxed_in": "r²SCAN", "starting_structure": "a calculated one from the Alexandria database"}, "ground_state": {"method": "r²SCAN", "program": "dft", "energy_above_hull_meV_per_atom": 76, "magnetic_order": "none"}, "notes_on_the_results": {"notes": ["At Ti, Ru and Rh, a coarser mesh of k-points may change the gradient by up to a quarter, or by 0.04 × 10²¹ V/m² where it is small."]}, "run_times": {"this_property": ["r²SCAN single point with electric field gradients (4 atoms, 16,250 k-points): 15 s on 16 vCPUs (AMD EPYC).", "r²SCAN single point with electric field gradients (4 atoms, 6,084 k-points): 24 s on 4 vCPUs (AMD EPYC).", "Together these used 5.6 vCPU-minutes."]}}